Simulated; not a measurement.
{"formula": "LaAuAsF", "space_group": "P4/nmm", "property": "orbital make-up of the electronic states", "method": {"name": "r²SCAN, with Löwdin's projections of the states", "program": "our DFT code", "known_error": "In our tests on 61 crystals, our DFT code and VASP agreed within 0.05 eV on a centre and 1 point on a share nine times in ten, but another choice of orbitals often changes a share by 10 to 60% of itself, and typically moves a centre by 0.1 eV, or by 0.3 for an early metal's d and 0.7 for a metal's p."}, "notes": ["Our DFT code projects the states on free atoms' orbitals, made orthogonal by Löwdin's method, and our own script averages over energy, so counts and shares are approximate.", "A shell's centre is the mean energy of the middle 80% of its filled states, over all its element's atoms, and its marks are the means around their 10% and 90% points. Its count includes its share of the bonds, so a formally empty shell has one too.", "What a shell has below the lowest energy that is counted, as in the 2s bands of N, O and F, is left out, so its count can be short.", "Energies are from the Fermi level, and states are counted down to −12 eV, or −17 for As 4s. A shell may have gaps between its marks, so its centre is a mean and needn't be a level. Weight in a distant band can pull a mark far out, and the centre too.", "Densities of states are of both spins, and are converged to about 5%, except beside narrow peaks and in dips. Those at the Fermi level are averaged over about 0.1 eV, so beside a steep edge they take in its tail.", "The rest of the states lies in shells that aren't named, such as most elements' outer s, or in no orbital, as between the atoms. Most metals' empty p shells aren't projected on, so their neighbours' counts and shares take in part of that weight.", "The d shell of La is wide enough to take in part of the neighbours' states, so its weight in the filled states and at the Fermi level can be too high.", "The f shell of La is empty in the free atom, so its count is mixed in from other states, and its weight in the filled states and at the Fermi level depends much on the projection.", "These states are calculated without spin–orbit coupling, which would split Au 5d."], "caution": "The crystal's structure or ground state is in some doubt; see the notes after the results.", "values": {"filled_shells": {"La 5d": {"electrons_per_atom": 1.6, "centre_eV": -4.24, "lower_mark_eV": -9.5, "upper_mark_eV": -1.1}, "La 4f": {"electrons_per_atom": 0.2, "centre_eV": -3.0, "lower_mark_eV": -7.4, "upper_mark_eV": -0.8}, "Au 5d": {"electrons_per_atom": 9.7, "centre_eV": -4.86, "lower_mark_eV": -6.3, "upper_mark_eV": -2.6}, "As 4s": {"electrons_per_atom": 1.6, "centre_eV": -11.35, "lower_mark_eV": -12.0, "upper_mark_eV": -6.9}, "As 4p": {"electrons_per_atom": 3.8, "centre_eV": -3.18, "lower_mark_eV": -6.3, "upper_mark_eV": -1.1}, "F 2p": {"electrons_per_atom": 5.5, "centre_eV": -7.28, "lower_mark_eV": -7.8, "upper_mark_eV": -6.6}}, "states_at_the_fermi_level_per_eV_per_atom": 0.007, "mean_states_per_eV_per_atom_in_ranges_from_the_fermi_level": {"−1.5 to 0 eV": 0.33, "−0.3 to 0 eV": 0.033, "0 to 0.3 eV": 0.004, "0 to 1.5 eV": 0.37}, "shares_at_the_fermi_level_percent": {"As 4p": 56, "La 4f": 16, "Au 5d": 14, "La 5d": 11, "F 2p": 1, "the rest": 3}, "states_at_the_fermi_level_per_eV_per_atom_of_its_element": {"La 5d": 0.003, "La 4f": 0.004, "Au 5d": 0.004, "As 4s": 0.0, "As 4p": 0.015, "F 2p": 0.0}}, "structure": {"origin_choice": 2, "cell": {"a": 4.162, "c": 8.77}, "sites": [["La", "2c", 0.25, 0.25, 0.3199], ["Au", "2a", 0.75, 0.25, 0], ["As", "2c", 0.25, 0.25, 0.7967], ["F", "2b", 0.75, 0.25, 0.5]], "relaxed_in": "r²SCAN", "starting_structure": "a calculated one from the Alexandria database"}, "ground_state": {"method": "r²SCAN", "program": "our DFT code", "energy_above_hull_meV_per_atom": 45, "magnetic_order": "none"}, "notes_on_the_results": {"notes": ["Within 1.5 eV of the Fermi level the density of states, per eV and atom and averaged over about 0.1 eV, is highest (1.35) at the upper end of that range. Within 1.5 eV of the Fermi level it is lowest (0.003) at +0.10 eV.", "The remaining notes are on the crystal's structure and ground state.", "The ground state's bands, in r²SCAN, touch or overlap only slightly, and that functional can close a real gap."]}, "run_times": {"this_property": ["Our DFT code, r²SCAN single point with density of states (8 atoms, 324 k-points, 2,048-point k-mesh for the density of states): 13 s on 16 vCPUs (AMD EPYC)."]}}